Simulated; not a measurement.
{"formula": "Na2B4O7", "space_group": "P-1", "property": "band gap", "method": {"name": "HSE06, without phonons or spin–orbit coupling, but for the values that name the coupling", "program": "dft"}, "structure": {"cell": {"a": 6.704, "b": 9.591, "c": 13.264, "alpha": 104.31, "beta": 91.76, "gamma": 106.2}, "sites": [["Na", "2i", 0.0397, 0.3523, 0.3849], ["Na", "2i", 0.073, 0.3222, 0.876], ["Na", "2i", 0.1728, 0.8981, 0.5289], ["Na", "2i", 0.2117, 0.908, 0.0244], ["Na", "2i", 0.3663, 0.5959, 0.1985], ["Na", "2i", 0.4317, 0.6043, 0.7022], ["B", "2i", 0.0445, 0.6193, 0.3302], ["B", "2i", 0.0794, 0.6251, 0.8293], ["B", "2i", 0.1949, 0.2508, 0.0768], ["B", "2i", 0.2008, 0.8988, 0.3024], ["B", "2i", 0.2031, 0.0982, 0.2187], ["B", "2i", 0.2624, 0.2804, 0.5974], ["B", "2i", 0.2627, 0.8994, 0.7995], ["B", "2i", 0.2678, 0.1064, 0.7223], ["B", "2i", 0.3208, 0.1691, 0.4116], ["B", "2i", 0.3699, 0.1627, 0.9144], ["B", "2i", 0.3774, 0.6798, 0.4549], ["B", "2i", 0.4198, 0.6505, 0.9263], ["O", "2i", 0.0272, 0.3179, 0.0854], ["O", "2i", 0.0624, 0.4843, 0.2572], ["O", "2i", 0.1523, 0.7472, 0.2842], ["O", "2i", 0.158, 0.1254, 0.1278], ["O", "2i", 0.1634, 0.6396, 0.4343], ["O", "2i", 0.1664, 0.3866, 0.6541], ["O", "2i", 0.1734, 0.946, 0.2129], ["O", "2i", 0.1951, 0.2322, 0.4853], ["O", "2i", 0.195, 0.1862, 0.966], ["O", "2i", 0.2089, 0.7479, 0.7814], ["O", "2i", 0.2137, 0.9522, 0.7153], ["O", "2i", 0.2197, 0.139, 0.6332], ["O", "2i", 0.2328, 0.5613, 0.8707], ["O", "2i", 0.2746, 0.0024, 0.3954], ["O", "2i", 0.2762, 0.2044, 0.3113], ["O", "2i", 0.3602, 0.2084, 0.8139], ["O", "2i", 0.3664, 0.0008, 0.8898], ["O", "2i", 0.4037, 0.361, 0.1213], ["O", "2i", 0.4286, 0.7443, 0.0242], ["O", "2i", 0.454, 0.7617, 0.5557], ["O", "2i", 0.4952, 0.3575, 0.619]], "relaxed_in": "r²SCAN", "starting_structure": "a measured one from the Crystallography Open Database"}, "values": {"band_gap_eV": 6.8, "gap_type": "direct", "valence_top_at": "Γ", "conduction_bottom_at": "Γ", "least_direct_gap_eV": 6.8, "band_gap_with_spin_orbit_eV": 6.8}, "ground_state": {"method": "r²SCAN", "program": "dft", "energy_above_hull_meV_per_atom": 0, "band_gap_eV": 5.6, "magnetic_order": "none"}, "notes_on_the_results": {"notes": ["Spin–orbit coupling doesn't change the gap in r²SCAN on this structure, and so is taken not to change HSE06's.", "The remaining notes are on the crystal's structure and ground state.", "Another structure of this formula, a measured one (COD 1570775) in space group P-1 too but with its atoms arranged differently, lies 7 meV per atom above the crystal."], "on_the_method": {"known_error": "In our tests on 19 crystals other than halides to which it gave over 6 eV, HSE06 missed the measured gap, mostly an edge of absorption, by 0.65 eV on average, and was usually too narrow."}}, "run_times": {"this_property": ["HSE06 single point with band energies (78 atoms, 8 k-points, bands at 4 k-points): 39 s on 32 vCPUs (Intel Xeon).", "r²SCAN+SOC single point with band energies (78 atoms, 18 k-points, with a search for the band edges over many further k-points): 73 s on 16 vCPUs (Intel Xeon).", "Together these used 40 vCPU-minutes.", "Of these, the runs added for a study of the band edges with spin–orbit coupling (methods run: r²SCAN+SOC) used 19 vCPU-minutes.", "A calculation may also rest on runs that weren't added for it."]}}